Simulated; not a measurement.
{"formula": "K2Zr(IO3)6", "space_group": "R-3", "property": "lattice thermal conductivity", "of": {"temperature_K": 600}, "method": {"name": "the phonons' Boltzmann equation with three-phonon, four-phonon and isotope scattering, and wave-like tunnelling between branches, on forces from r²SCAN", "program": "The DFT code, phono3py 4.13 and FourPhonon 1.3, with our own scripts for the force constants", "known_error": "In our test of r²SCAN near 300 K on 7 crystals with such strongly damped phonons, it was typically a factor of 1.4 from the measured value, and mostly too low."}, "notes": ["The crystal is taken as perfectly ordered, and any mixing of its elements on one kind of site, as in a solid solution, would usually lower the conductivity, and greatly if their masses differ widely.", "The conductivity is a mean over directions, for the perfect lattice as it is at 0 K, whether or not that survives to this temperature.", "The force constants were fitted to the forces in 52 randomly displaced supercells, with Born charges found by perturbation theory with r²SCAN.", "The strongest bonds set the cubic forces' share, which says little of a loosely held atom.", "The carriers' medians are weighted by the heat that each mode carries, and that of the free path needn't be the product of the other two. These medians follow whichever modes still carry the heat, so more scattering can raise them.", "Branches are counted from the lowest at each wavevector.", "The phonons' mesh has 375 wavevectors, and a listed mode's share of the heat is that of all its equivalent wavevectors together. The modes nearest Γ also stand for the longer waves that the mesh misses, so their shares, and those of the lowest frequencies, depend on the mesh. The four-phonon rates are sampled at random, so the lifetime and share of a mode that is scattered mostly that way can be far off.", "Tunnelling between branches is in the conductivity, and is left out of the shares of the heat and of the medians.", "An element's sites are numbered in the order in which the structure lists them.", "Wavevectors q are in the reciprocal axes of the conventional cell.", "The values leave out spin–orbit coupling.", "The remaining notes are on the crystal's structure and ground state.", "The gap in r²SCAN is typically 20 to 30% too narrow, by our tests."], "caution": "Some of these results are doubtful; see the notes after them.", "structure": {"cell": {"a": 11.453, "c": 11.488}, "sites": [["K", "6c", 0, 0, 0.3277], ["Zr", "3a", 0, 0, 0], ["I", "18f", 0.0094, 0.3936, 0.7814], ["O", "18f", 0.0498, 0.5772, 0.3555], ["O", "18f", 0.0538, 0.1625, 0.1115], ["O", "18f", 0.0738, 0.552, 0.1166]], "relaxed_in": "r²SCAN", "starting_structure": "a calculated one from the Materials Cloud three-dimensional crystals database, as copied in the data set Massive Atomic Diversity"}, "values": {"conductivity_W_per_m_K": 0.92, "conductivity_by_axis_W_per_m_K": {"a": 0.93, "b": 0.93, "c": 0.89}, "isotopically_pure_conductivity_W_per_m_K": 0.92, "conductivity_in_100_nm_grains_W_per_m_K": 0.88, "conductivity_by_axis_within_one_100_nm_grain_W_per_m_K": {"a": 0.9, "b": 0.9, "c": 0.85}, "frequency_below_which_heat_is_carried_in_100_nm_grains_cm-1": {"50%": 41, "90%": 320}, "percent_of_heat_by_the_lowest_three_branches_in_100_nm_grains": 62, "lattice_thermal_diffusivity_mm2_per_s": 0.39, "isochoric_heat_capacity_MJ_per_m3_K": 2.38, "heat_carriers": {"median_free_path_nm": 4.6, "median_speed_km_per_s": 1.9, "median_lifetime_ps": 2.1, "percent_of_heat_capacity_that_carries_half_the_heat": 0.79}, "frequency_below_which_heat_is_carried_cm-1": {"50%": 39, "90%": 283}, "percent_of_heat_by_frequency_cm-1": {"0 to 50": 64, "50 to 100": 15, "100 to 150": 5, "150 to 200": 3, "200 to 250": 2, "250 to 300": 2, "300 to 350": 2, "350 to 400": 2, "400 to 450": 1, "over 450": 4}, "percent_of_heat_by_branch": {"1": 22, "2": 22, "3": 21, "4": 2, "5": 2, "6": 1, "7 to 81": 29}, "modes_that_carry_the_most_heat": [{"branch": 3, "at": "q = (1/5, 0, 0)", "equivalent_wavevectors": 6, "frequency_cm-1": 24, "speed_km_per_s": 3.5, "lifetime_ps": 6.0, "percent_of_heat": 5.2}, {"branch": 2, "at": "q = (1/5, 0, 0)", "equivalent_wavevectors": 6, "frequency_cm-1": 17, "speed_km_per_s": 2.4, "lifetime_ps": 11, "percent_of_heat": 4.5}, {"branch": 3, "at": "q = (1/5, 0, 1/5)", "equivalent_wavevectors": 6, "frequency_cm-1": 31, "speed_km_per_s": 3.5, "lifetime_ps": 4.1, "percent_of_heat": 2.9}, {"branch": 1, "at": "q = (1/5, 0, 0)", "equivalent_wavevectors": 6, "frequency_cm-1": 12, "speed_km_per_s": 1.8, "lifetime_ps": 13, "percent_of_heat": 2.9}, {"branch": 1, "at": "q = (0, 1/5, 1/5)", "equivalent_wavevectors": 6, "frequency_cm-1": 17, "speed_km_per_s": 2.3, "lifetime_ps": 8.2, "percent_of_heat": 2.7}, {"branch": 3, "at": "q = (0, 1/5, 1/5)", "equivalent_wavevectors": 6, "frequency_cm-1": 31, "speed_km_per_s": 3.4, "lifetime_ps": 3.5, "percent_of_heat": 2.4}, {"branch": 2, "at": "q = (0, 1/5, 1/5)", "equivalent_wavevectors": 6, "frequency_cm-1": 21, "speed_km_per_s": 2.4, "lifetime_ps": 6.5, "percent_of_heat": 2.1}, {"branch": 1, "at": "q = (1/5, 0, 1/5)", "equivalent_wavevectors": 6, "frequency_cm-1": 18, "speed_km_per_s": 2.4, "lifetime_ps": 5.7, "percent_of_heat": 1.9}], "heat_capacity_weighted_anharmonic_linewidth_percent_of_frequency": 7.3, "cubic_forces_at_classical_thermal_displacements_percent_of_harmonic": 22, "four_phonon_percent_of_heat_carrying_phonons_scattering": 19, "tunnelling_percent_of_conductivity": 57}, "ground_state": {"method": "r²SCAN", "program": "dft", "energy_above_hull_meV_per_atom": 0, "magnetic_order": "none"}, "notes_on_the_results": {"notes": ["The conductivity would be 12% higher without four-phonon scattering, and unchanged in the relaxation-time approximation.", "Our own correction for the longest sound waves, which phono3py's mesh samples poorly, gives 6% of the conductivity.", "The grains' walls are taken to scatter every phonon. The conductivity in grains includes 0.52 W/(m K) of tunnelling, which was calculated again with the walls' scattering added to the modes' widths. The values by axis within one grain include tunnelling.", "Tunnelling isn't calculated again for the mean values without four-phonon scattering and with one isotope of each element, but is held at 0.52 W/(m K).", "By the fitted force constants, the lowest optical mode at Γ is 54 cm⁻¹, moving the atoms mostly perpendicular to c, with 68% of its kinetic energy on I and 32% on O (23% on O2); and the lowest mode of the waves that double the cell, at q = (1/2, 0, 1/2), is 38 cm⁻¹, moving the atoms mostly perpendicular to c, with 60% of its kinetic energy on I, 24% on O (11% on O2) and 12% on Zr. Under 40 cm⁻¹ the fit can be off by tens of cm⁻¹, and can hide a weak instability. A mode can be low because its atoms are heavy, so these shares needn't show which atom is held most loosely.", "At 600 K its phonons are strongly damped. Heat then also shifts their frequencies, which is left out, and can change the value by a third or more.", "A separate calculation of its harmonic spectrum, by frozen waves, found no imaginary mode at its own wavevectors."]}, "run_times": {"this_property": ["Drawing of randomly displaced supercells: 2 s on 4 vCPUs (AMD EPYC).", "r²SCAN single point, 56 runs: from 10 s (81 atoms, 4 k-points) to 61 s (135 atoms, 2×2×2 k-mesh) on 16 vCPUs (AMD EPYC), summing to 19 min.", "r²SCAN DFPT permittivity and Born charges with their ground state (27 atoms, 3×3×3 k-mesh, further k-points of its own for the field's response): 17 s on 16 vCPUs (AMD EPYC).", "phono3py and FourPhonon, phonon Boltzmann transport with three-phonon scattering and randomly sampled four-phonon processes, after a fit of force constants to given forces (27 atoms, 375 three-phonon q-points): 15 min on 16 vCPUs (AMD EPYC).", "Together these used 9.0 vCPU-hours."]}}